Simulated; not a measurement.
{"formula": "Li3CeSb2", "space_group": "P-3m1", "property": "a calculation that gave no result", "of": {"calculation": "harmonic phonons", "settings": {"functional": "r2SCAN", "listed": true, "wide": true}}, "method": {"name": "harmonic phonons, for the crystal as relaxed in r²SCAN", "program": "dft"}, "notes": ["The remaining notes are on the crystal's structure and ground state.", "r²SCAN leaves the 4f electron of trivalent Ce at the Fermi level, which can make an insulator a metal. A partly filled 4f shell has several states in r²SCAN, and a calculation can end in one that is up to 0.1 eV per atom above the lowest.", "In our tests on intermetallic compounds and pnictides of trivalent Ce, HSE06 narrowed the gap in over a third, and widened it in most others. So the gap in r²SCAN can be too wide as well as too narrow.", "r²SCAN can choose the wrong magnetic order, or give one to a crystal that really has none."], "caution": "Some of these results are doubtful; see the notes after them.", "structure": {"cell": {"a": 4.619, "c": 7.419}, "sites": [["Li", "1a", 0, 0, 0], ["Li", "2d", "1/3", "2/3", 0.1426], ["Ce", "1b", 0, 0, 0.5], ["Sb", "2d", "1/3", "2/3", 0.7562]], "relaxed_in": "r²SCAN", "starting_structure": "a calculated one from the Materials Project"}, "ground_state": {"method": "r²SCAN", "program": "dft", "energy_above_hull_meV_per_atom": 0, "magnetic_order": "antiferromagnetic"}, "notes_on_the_results": {"notes": ["The spectrum isn't settled, since shifts of the atoms by about 0.003 Å changed the energy or the moments by more than harmonic forces allow."]}, "run_times": {"this_calculation": ["r²SCAN single point, 50 runs (spin-polarised): from 46 s (12 atoms, 192 k-points) to 73 min (36 atoms, 64 k-points) on 16 vCPUs, summing to 9.5 h.", "r²SCAN single point, with its SCF unconverged, 15 runs (spin-polarised): from 21 min (36 atoms, 64 k-points) to 75 min (72 atoms, 32 k-points) on 16 vCPUs, summing to 14 h.", "Together these used 379 vCPU-hours."]}}